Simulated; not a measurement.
{"formula": "RbLi2(BH4)3", "space_group": "P6_222", "property": "Pockels effect", "method": {"name": "r²SCAN perturbation theory for χ⁽²⁾, the Raman tensors, the Born charges and the vibrations at Γ, in a clamped cell at 0 K and at low optical frequency", "program": "The DFT code, with our own scripts for combining those by Veithen, Gonze and Ghosez's formula", "known_error": "In our tests of χ⁽²⁾, from which the electrons' part follows, on 17 crystals with gaps over 1.5 eV in r²SCAN, a main entry was typically 15% from the one measured with infrared light and at worst 3 times it, in NaNO₂, and small entries were far rougher."}, "notes": ["The groups that contain hydrogen are held in one orientation here. In a real crystal such groups often turn or are disordered, which can average their share of the effect away.", "The remaining notes are on the crystal's structure and ground state.", "The gap in r²SCAN is typically 20 to 30% too narrow, by our tests."], "structure": {"cell": {"a": 7.314, "c": 11.61}, "sites": [["Rb", "3c", 0.5, 0, 0], ["Li", "6i", 0.1345, 0.269, 0], ["B", "3b", 0, 0, 0.5], ["B", "6f", 0.5, 0, 0.2946], ["H", "12k", 0.0395, 0.1524, 0.7739], ["H", "12k", 0.0769, 0.4226, 0.3091], ["H", "12k", 0.1403, 0.507, 0.9011]], "relaxed_in": "r²SCAN", "starting_structure": "a calculated one from the Materials Cloud three-dimensional crystals database, as copied in the data set Massive Atomic Diversity"}, "values": {"largest_r_pm_per_V": null, "largest_n3r_pm_per_V": null, "largest_n3r_over_the_permittivity_along_the_field_pm_per_V": null, "refractive_indices_for_light_polarised": {"across c": 1.551, "along c": 1.548}}, "ground_state": {"method": "r²SCAN", "program": "dft", "energy_above_hull_meV_per_atom": 7, "magnetic_order": "none"}, "notes_on_the_results": {"notes": ["No r is given. A vibration at Γ is imaginary, at 276i cm⁻¹, so in r²SCAN the crystal would distort, unless zero-point motion or heat holds it. The ions' response is given only at a minimum. That vibration's kinetic energy is 96% H. Moving the atoms along the vibration at 276i cm⁻¹ would lower the space group to P3_212.", "The electrons' response keeps r²SCAN's own gap, which is about 6.9 eV on its k-mesh, though a mesh can miss the band edges. Symmetry forbids the electrons' part of r at low frequency."]}, "run_times": {"this_property": ["r²SCAN DFPT Raman tensors and χ⁽²⁾ with their ground state (54 atoms, 18 k-points, further k-points of its own for the field's response): 74 s on 16 vCPUs (AMD EPYC).", "r²SCAN DFPT Γ-point phonons, permittivity and Born charges with their ground state (54 atoms, 32 k-points, further k-points of its own for the field's response): 98 s on 16 vCPUs (AMD EPYC).", "Together these used 46 vCPU-minutes."]}}